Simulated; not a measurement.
{"formula": "InVI2F", "space_group": "P4/mmm", "property": "relaxed structure and formation energy", "method": {"name": "r²SCAN+U+rVV10 (U = 1 eV on V)", "program": "our DFT code", "known_error": "On oxides and halides with a U in our tests, it missed measured formation enthalpies by 0.03 eV per atom and volumes by 2% on average. Its competing phases and elements may have used any of our builds. Put on one zero, their energies agreed within 0.13 meV per atom in nine of ten, but about one magnetic run in fifty ended in another state."}, "notes": ["A learned potential took the relaxation's first steps, and DFT finished it. No distortion of lower symmetry was looked for, except any that an order of spins or orbitals brings, so the crystal may be unstable against one.", "The values with spin–orbit coupling rest on a further run, with no atom moved and the spins started along c. All the others leave it out. In our tests on six compounds, our DFT code and VASP differed by 0.01 eV per atom on average in the coupling's effect on the formation energy.", "The hull is built from a list of measured and predicted phases of these elements, in the same method. Most of those were relaxed by a learned potential and then loosely by DFT, which in a few left the potential's cell as it was.", "The energies of the metals with a U, and of O₂, F₂ and Cl₂, each have a shift that is fitted to measured formation enthalpies.", "In our tests on fluorides of Cr and Co, the method favoured the metal's higher valence by about 0.2 eV per metal atom, which bears on the energy above the hull.", "The formation energy is relative to fcc In, V's fitted energy, solid I₂ and F₂'s fitted energy.", "Our list of phases has no other structure of this formula, so none was compared.", "Its gap is called direct or indirect in the zone of the magnetic cell, which is twice as large as the crystal's primitive cell and folds its bands.", "In our tests on five chlorides and bromides, the gap in r²SCAN with a U was up to 1.5 eV too narrow. We have tested no fluoride, whose gap may be several eV too narrow.", "r²SCAN+U+rVV10 can choose the wrong magnetic order, or give one to a crystal that really has none."], "structure": {"cell": {"a": 5.788, "c": 4.067}, "sites": [["In", "1a", 0, 0, 0], ["V", "1d", 0.5, 0.5, 0.5], ["I", "2e", 0, 0.5, 0.5], ["F", "1c", 0.5, 0.5, 0]], "relaxed_in": "r²SCAN+U+rVV10 (U = 1 eV on V)", "before_relaxation": {"source": "a calculated one from the Alexandria database", "space_group": "P4/mmm", "cell": {"a": 5.732, "c": 4.085}, "sites": [["In", "1a", 0, 0, 0], ["V", "1d", 0.5, 0.5, 0.5], ["I", "2e", 0, 0.5, 0.5], ["F", "1c", 0.5, 0.5, 0]]}}, "values": {"formation_energy_eV_per_atom": -1.208, "energy_above_hull_meV_per_atom": 131, "band_gap_eV": 0.67, "gap_is_direct": true, "least_direct_gap_eV": 0.67, "density_g_per_cm3": 5.35, "volume_Å3_per_atom": 27.25, "magnetic_order": "antiferromagnetic", "kind_of_order_is_decided_in_this_method": true, "net_moment_μB_per_formula_unit": 0.0, "formation_energy_with_spin_orbit_eV_per_atom": -1.195, "band_gap_with_spin_orbit_eV": 0.58, "dimensions_of_bonding": 3, "is_polar": false, "nearest_neighbours_Å": {"V–F": 2.03, "V–I": 2.89, "In–I": 3.54}, "neighbours": {"In": "8 I at 3.54 Å [InI₈ cube]", "V": "2 F at 2.03 Å (180° apart) and 4 I at 2.89 Å [VF₂I₄ octahedron]", "I": "2 V at 2.89 Å (180° apart) and 4 In at 3.54 Å", "F": "2 V at 2.03 Å (180° apart)"}, "lowest_mixture_of_other_formulas": [{"formula": "InI", "space_group": "Cmcm", "share_of_atoms": 0.4, "formation_energy_eV_per_atom": -0.522, "structure_is_from": "the Materials Project"}, {"formula": "VF2", "space_group": "P4_2/mnm", "share_of_atoms": 0.3, "formation_energy_eV_per_atom": -2.994, "structure_is_from": "the Materials Project"}, {"formula": "VI2", "space_group": "P-3m1", "share_of_atoms": 0.3, "formation_energy_eV_per_atom": -0.774, "structure_is_from": "the Materials Project"}], "energy_above_that_mixture_meV_per_atom": 131}, "notes_on_the_results": {"notes": ["Through its 8 I, In shares faces with 2 In, edges with 4 In and 8 V, and corners with 8 In. Through its 4 I and 2 F, V shares edges with 8 In, and corners with 6 V (V–F/I–V 180°).", "Occupations of the d shells' natural orbitals, out of 1 for each spin, with U = 1 eV on V: V, majority 0.99 × 3, 0.14 × 2 and minority 0.11, 0.10, 0.04 × 2, 0.03."]}, "run_times": {"relaxation_and_ground_state": ["The learned potential PET-OMat, first guess at the structure, which DFT may not use (5 atoms): 9 s on 4 vCPUs (AMD EPYC).", "Our DFT code, r²SCAN+U+rVV10 single point, 11 runs (spin-polarised): from 8 s (5 atoms, 108 k-points, light settings) to 18 s (10 atoms, 48 k-points, light settings) on 4 vCPUs (Intel Xeon), summing to 2.3 min.", "Our DFT code, r²SCAN+U+rVV10 relaxation (5 atoms, 175 k-points, spin-polarised, 5 steps): 22 s on 4 vCPUs (Intel Xeon).", "Our DFT code, r²SCAN+U+rVV10 relaxation, 2 runs (spin-polarised): 10 s (5 atoms, 300 k-points, 3 steps) and 21 s (10 atoms, 192 k-points, 4 steps) on 16 vCPUs (Intel Xeon).", "Our DFT code, r²SCAN+U+rVV10 single point (5 atoms, 90 k-points, light settings): 11 s on 4 vCPUs (Intel Xeon).", "Our DFT code, r²SCAN+U+rVV10 single point with band energies, 2 runs (10 atoms, 192 k-points, spin-polarised): 18 s (bands at 3 k-points) and 32 s (bands at 59 k-points) on 16 vCPUs (Intel Xeon).", "Our DFT code, r²SCAN+U+rVV10 single point with band energies (10 atoms, 45 k-points, bands at 7 k-points, spin-polarised): 23 s on 4 vCPUs (Intel Xeon).", "Our DFT code, r²SCAN+U+rVV10+SOC single point with band energies (10 atoms, 45 k-points, bands at 7 k-points): 18 s on 16 vCPUs (AMD EPYC).", "Together these used 40 vCPU-minutes."]}}